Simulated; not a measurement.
{"material": "amorphous SiO₂/largely crystalline HfO₂ with an oxide layer of 75% Ti and 25% Pm", "family": "dipole layers between amorphous silica and largely crystalline hafnia", "design": {"dopant": "Ti", "codopant": "Pm", "share": 25}, "added_cations_1e14_per_cm2": {"Pm": 1.81, "Ti": 5.44}, "method": "Learned potentials made this structure. NEP89 quenched the two films, and PET-MAD relaxed them, and then, with every mass set to 25 u, melted the middle of the stack at 5000 K, held it at 3200 K for 4.5 ps, cooled it to 1400 K in 9 ps and then to 100 K, and relaxed it. r²SCAN in our DFT code at 500 eV (PAW, Γ point, dipole correction) then relaxed it for up to 12 steps, towards 0.12 eV/Å. Atoms tagged 0 stayed where the potentials put them, and those tagged 2 moved as one body. The undoped stacks' and crystalline oxides' values were calculated beforehand in our DFT code, with the same PAW files. A threshold shift is the vacuum step of a blank, which is the same stack with a layer of HfO₂, less this stack's. The learned potential is poor for open 4f shells, so it melted La in place of Pm, and only the DFT relaxation tells the two apart. There Pm is trivalent, with its 4f electrons held in the core, so their levels are left out of the gap.", "check_against_measurements": "This method missed its check: for six elements, differences between mean shifts were 0.32 V off, where 0.25 was allowed and predicting no change gives 0.44. That supports a large change's direction, and not its size. The other quantities are unchecked. No measured shift was compared for Pm. Measured with Ti alone, in other stacks: about +0.25 V for 1 nm of its oxide (Maeng et al., Applied Physics Letters 96, 082905, 2010).", "limits": "There is no silicon channel, gate metal or fixed charge, and the layer was put at the interface by hand. The potentials have no explicit long-range electrostatics. PET-MAD's energies favour large dipoles more than r²SCAN's do, so it probably exaggerates differences between layers. The slab's free faces can set its gap. The melt's height is fixed by an assumed volume for each oxide, which the added thickness mostly repeats.", "note": "This is one small glass. Its step scatters from glass to glass by 0.6 to 1.2 V, depending on the layer, so only the mean of many is a prediction. A state's shares are as our DFT code divides it among the atoms, and another division would give other shares.", "caution": "Some of these results are doubtful; see the notes after them.", "zero_of_the_shifts": "The blank only adds HfO₂ to HfO₂, which should shift nothing, yet its vacuum step lies 0.26 ± 0.05 V from that of the stack with no layer, for an unknown cause. So the zero of these shifts is unsure by about that much, and those from the blank were mostly more negative than the measured ones. This layer's mean shift is negative from the blank and positive from the stack with no layer, so the calculation doesn't show which way it moves a threshold.", "threshold_shift_of_all_cells_V": {"mean": -0.133, "standard_error": 0.073, "cells": 127, "mean_from_the_stack_with_no_layer": 0.135}, "r2SCAN": {"vacuum_step_hafnia_less_silica_eV": -2.068, "slab_gap_eV": 2.923, "highest_filled_state_shares": {"Si": 0.03, "O": 0.95, "Hf": 0.0, "Pm": 0.02, "Ti": 0.01}, "lowest_empty_state_shares": {"Si": 0.0, "O": 0.18, "Hf": 0.04, "Pm": 0.0, "Ti": 0.78}, "threshold_shift_V": 0.827, "largest_force_left_eV_per_angstrom": 0.11, "dopants": {"Pm": {"effective_coordination_number": 5.83, "oxygen_bond_angstrom": 2.371, "share_of_its_oxygens_on_Si": 0.67, "share_of_its_oxygens_on_Hf": 0.17}, "Ti": {"effective_coordination_number": 4.24, "oxygen_bond_angstrom": 1.893, "share_of_its_oxygens_on_Si": 0.36, "share_of_its_oxygens_on_Hf": 0.52}}, "Si_O_Si_bridges": 39, "oxygens_on_one_Si": 18, "O_O_bonds": 0}, "structure_from_the_learned_potentials": {"cell_angstrom": [10.5, 10.5, 29.0], "elements": "Si Si O O O O Si Si O Si Si Si O O Si O O O O O Si Si Si O Si Si O O Si Si O Si O O O O O Si Si O O O O O O O O O O O Si O Si O O O Si O O O Si O O O O O O O O Si Si O O O O O Hf Hf Hf O O O Hf O O O O O Hf O Hf O Hf O O O O Hf O O Hf O Hf Hf Hf O O Hf Hf O Hf O O O O O Hf O O O O O Hf Hf Hf O Hf O Hf O O O O O O Hf O O O O O Hf O Hf O O O Pm O O O Ti Pm O O Ti O Ti O O O O Ti Ti Ti O O", "tags": "11101110100010000010101010011111000100001110011001001010010111100110010111211111121212222121212112221222111211222212111221212112221111222222112111111111111111111111111", "positions_angstrom": [[2.13, 10.444, 12.573], [8.107, 1.056, 9.256], [1.738, 5.682, 9.546], [2.651, 1.291, 7.254], [2.515, 1.39, 13.258], [9.36, 2.647, 16.015], [4.708, 7.196, 16.41], [8.625, 1.405, 6.145], [7.535, 5.588, 16.39], [2.862, 2.906, 7.185], [1.826, 6.92, 8.538], [10.411, 3.842, 6.095], [6.076, 8.86, 12.409], [6.499, 3.457, 7.418], [7.624, 4.631, 7.462], [4.256, 3.054, 6.263], [7.015, 5.874, 6.638], [8.949, 10.359, 5.722], [6.81, 4.812, 13.798], [7.37, 8.236, 5.597], [0.297, 3.529, 11.376], [3.783, 0.12, 7.292], [2.645, 4.403, 9.92], [3.461, 9.398, 6.261], [7.522, 8.407, 11.927], [7.291, 8.768, 8.803], [8.755, 1.414, 7.788], [1.016, 2.538, 20.081], [0.209, 5.058, 13.833], [8.212, 3.811, 10.1], [0.146, 4.926, 12.209], [4.234, 6.413, 11.486], [2.096, 7.242, 5.392], [6.136, 8.044, 7.913], [7.091, 1.838, 5.659], [1.031, 6.408, 14.302], [9.135, 4.276, 7.008], [0.604, 6.722, 5.879], [6.324, 7.329, 6.449], [3.176, 3.6, 8.643], [1.939, 1.911, 15.955], [9.101, 0.66, 10.486], [7.421, 2.43, 9.8], [7.843, 4.937, 9.026], [9.776, 2.42, 5.513], [7.584, 8.159, 10.287], [1.737, 8.34, 9.361], [1.421, 3.504, 6.678], [3.222, 7.095, 7.714], [7.797, 4.382, 11.529], [3.409, 7.758, 6.236], [8.639, 8.682, 7.844], [7.04, 5.514, 12.346], [4.869, 7.239, 5.728], [3.89, 7.795, 10.664], [10.0, 7.893, 5.614], [8.78, 8.806, 6.195], [2.84, 10.186, 11.128], [7.026, 10.352, 9.051], [3.868, 5.038, 10.715], [3.024, 2.024, 14.681], [7.914, 6.898, 12.661], [1.811, 3.391, 10.84], [5.224, 0.85, 7.067], [3.758, 9.966, 8.753], [10.435, 2.257, 12.264], [3.603, 6.325, 12.988], [0.204, 5.249, 5.258], [0.657, 6.54, 7.496], [3.087, 9.074, 9.966], [5.748, 2.313, 6.546], [9.812, 3.587, 10.087], [8.681, 7.82, 15.206], [9.14, 4.469, 17.985], [7.959, 2.538, 23.736], [6.819, 2.59, 15.902], [7.64, 5.898, 18.351], [5.124, 4.182, 19.669], [4.865, 7.607, 19.597], [3.099, 8.086, 18.805], [8.161, 2.021, 13.416], [2.709, 6.043, 23.73], [9.874, 7.904, 19.587], [10.401, 2.541, 23.679], [9.218, 4.91, 14.421], [7.961, 6.037, 23.731], [2.702, 9.542, 23.734], [10.355, 7.794, 21.722], [9.106, 7.79, 23.309], [8.984, 2.534, 19.545], [6.519, 9.538, 22.209], [9.071, 6.053, 19.86], [9.106, 0.787, 23.311], [8.944, 0.631, 17.569], [7.632, 4.284, 21.92], [10.046, 0.429, 14.681], [3.86, 8.528, 16.229], [3.853, 0.789, 23.309], [5.105, 0.788, 21.724], [7.634, 0.786, 21.923], [2.91, 5.27, 14.528], [5.106, 7.787, 21.722], [3.853, 7.791, 23.306], [3.855, 4.29, 23.311], [10.048, 0.838, 19.627], [6.179, 2.515, 20.236], [0.699, 7.628, 18.067], [1.269, 6.043, 22.203], [7.47, 9.765, 18.007], [1.107, 5.971, 20.072], [6.519, 6.037, 22.208], [7.633, 7.789, 21.921], [5.105, 4.288, 21.726], [10.356, 0.789, 21.723], [0.891, 9.546, 19.879], [10.402, 6.042, 23.676], [2.153, 6.212, 18.347], [4.351, 2.183, 17.482], [3.494, 5.989, 16.429], [2.383, 7.793, 21.915], [2.384, 0.792, 21.918], [3.746, 3.476, 14.585], [6.518, 2.535, 22.209], [8.077, 2.732, 17.682], [1.266, 9.542, 22.204], [6.553, 4.114, 18.282], [2.389, 2.338, 18.207], [10.397, 9.542, 23.678], [1.27, 2.541, 22.206], [2.708, 2.542, 23.735], [1.062, 9.719, 16.541], [5.867, 9.488, 19.624], [6.279, 6.07, 20.072], [5.722, 7.092, 15.129], [5.144, 9.538, 23.677], [9.106, 4.286, 23.306], [5.15, 2.538, 23.683], [5.152, 6.042, 23.682], [7.954, 9.538, 23.742], [2.384, 4.291, 21.92], [3.811, 5.74, 19.41], [10.357, 4.278, 19.585], [10.356, 4.287, 21.721], [4.947, 1.032, 19.543], [1.51, 4.245, 18.109], [4.324, 1.03, 15.041], [6.531, 1.159, 18.228], [4.827, 9.262, 14.206], [3.189, 0.269, 18.709], [0.832, 1.059, 18.091], [6.322, 10.089, 16.314], [7.632, 6.463, 14.904], [0.214, 8.666, 14.471], [8.613, 9.445, 12.538], [2.551, 9.294, 13.625], [1.873, 9.503, 18.157], [8.793, 9.72, 19.77], [8.045, 3.28, 14.549], [5.64, 7.129, 17.773], [8.256, 7.88, 18.187], [1.335, 4.021, 14.354], [0.544, 10.196, 12.374], [0.05, 1.129, 16.157], [5.576, 1.332, 16.39], [9.452, 0.684, 12.292], [5.82, 6.183, 11.574], [3.676, 2.728, 19.777]]}, "structure_after_r2SCAN": {"cell_angstrom": [10.5, 10.5, 29.0], "elements": "Si Si O O O O Si Si O Si Si Si O O Si O O O O O Si Si Si O Si Si O O Si Si O Si O O O O O Si Si O O O O O O O O O O O Si O Si O O O Si O O O Si O O O O O O O O Si Si O O O O O Hf Hf Hf O O O Hf O O O O O Hf O Hf O Hf O O O O Hf O O Hf O Hf Hf Hf O O Hf Hf O Hf O O O O O Hf O O O O O Hf Hf Hf O Hf O Hf O O O O O O Hf O O O O O Hf O Hf O O O Pm O O O Ti Pm O O Ti O Ti O O O O Ti Ti Ti O O", "tags": "11101110100010000010101010011111000100001110011001001010010111100110010111211111121212222121212112221222111211222212111221212112221111222222112111111111111111111111111", "positions_angstrom": [[2.165, 10.451, 12.52], [8.11, 1.051, 9.252], [1.751, 5.685, 9.551], [2.651, 1.291, 7.254], [2.513, 1.42, 13.155], [9.38, 2.639, 15.874], [4.735, 7.233, 16.28], [8.625, 1.405, 6.145], [7.542, 5.596, 16.255], [2.862, 2.906, 7.185], [1.826, 6.92, 8.538], [10.411, 3.842, 6.095], [6.116, 8.9, 12.422], [6.499, 3.457, 7.418], [7.624, 4.631, 7.462], [4.256, 3.054, 6.263], [7.015, 5.874, 6.638], [8.949, 10.359, 5.722], [6.794, 4.824, 13.731], [7.37, 8.236, 5.597], [0.312, 3.508, 11.34], [3.783, 0.12, 7.292], [2.655, 4.402, 9.917], [3.461, 9.398, 6.261], [7.543, 8.424, 11.916], [7.291, 8.768, 8.803], [8.755, 1.414, 7.788], [1.041, 2.507, 19.917], [0.215, 5.118, 13.755], [8.236, 3.798, 10.077], [0.159, 4.92, 12.142], [4.273, 6.418, 11.42], [2.096, 7.242, 5.392], [6.136, 8.044, 7.913], [7.091, 1.838, 5.659], [1.038, 6.487, 14.161], [9.135, 4.276, 7.008], [0.604, 6.722, 5.879], [6.324, 7.329, 6.449], [3.176, 3.6, 8.643], [1.986, 1.894, 15.837], [9.116, 0.647, 10.466], [7.425, 2.425, 9.798], [7.843, 4.937, 9.026], [9.776, 2.42, 5.513], [7.596, 8.165, 10.284], [1.732, 8.336, 9.362], [1.421, 3.504, 6.678], [3.222, 7.095, 7.714], [7.856, 4.385, 11.512], [3.409, 7.758, 6.236], [8.639, 8.682, 7.844], [7.053, 5.515, 12.286], [4.869, 7.239, 5.728], [3.929, 7.79, 10.6], [10.0, 7.893, 5.614], [8.78, 8.806, 6.195], [2.879, 10.18, 11.094], [7.026, 10.352, 9.051], [3.896, 5.026, 10.693], [3.057, 2.032, 14.565], [7.918, 6.9, 12.628], [1.836, 3.378, 10.836], [5.224, 0.85, 7.067], [3.758, 9.966, 8.753], [10.452, 2.246, 12.249], [3.65, 6.357, 12.925], [0.204, 5.249, 5.258], [0.657, 6.54, 7.496], [3.096, 9.062, 9.94], [5.748, 2.313, 6.546], [9.832, 3.549, 10.045], [8.78, 7.839, 15.115], [9.166, 4.446, 17.827], [7.971, 2.521, 23.571], [6.837, 2.608, 15.779], [7.668, 5.883, 18.205], [5.14, 4.161, 19.506], [4.883, 7.596, 19.446], [3.113, 8.065, 18.691], [8.14, 2.028, 13.325], [2.721, 6.025, 23.564], [9.906, 7.88, 19.418], [10.412, 2.524, 23.513], [9.218, 4.963, 14.327], [7.973, 6.019, 23.566], [2.714, 9.524, 23.568], [10.366, 7.776, 21.557], [9.117, 7.772, 23.143], [9.023, 2.509, 19.384], [6.53, 9.52, 22.043], [9.106, 6.03, 19.708], [9.118, 0.77, 23.145], [8.984, 0.604, 17.404], [7.643, 4.267, 21.754], [10.031, 0.425, 14.536], [3.878, 8.57, 16.163], [3.864, 0.772, 23.144], [5.116, 0.771, 21.559], [7.646, 0.768, 21.757], [2.916, 5.299, 14.43], [5.117, 7.77, 21.556], [3.864, 7.773, 23.14], [3.867, 4.273, 23.145], [10.076, 0.804, 19.461], [6.204, 2.496, 20.068], [0.737, 7.608, 17.909], [1.281, 6.025, 22.037], [7.504, 9.733, 17.839], [1.13, 5.961, 19.917], [6.531, 6.019, 22.042], [7.644, 7.772, 21.755], [5.116, 4.271, 21.56], [10.368, 0.772, 21.558], [0.916, 9.525, 19.72], [10.413, 6.024, 23.51], [2.187, 6.192, 18.2], [4.401, 2.124, 17.366], [3.534, 6.018, 16.307], [2.394, 7.776, 21.749], [2.396, 0.775, 21.752], [3.739, 3.503, 14.47], [6.53, 2.518, 22.044], [8.098, 2.72, 17.545], [1.278, 9.525, 22.038], [6.581, 4.097, 18.134], [2.408, 2.303, 18.062], [10.408, 9.525, 23.513], [1.281, 2.524, 22.04], [2.719, 2.524, 23.569], [1.061, 9.681, 16.358], [5.898, 9.469, 19.473], [6.301, 6.053, 19.918], [5.755, 7.196, 15.006], [5.155, 9.52, 23.511], [9.118, 4.269, 23.141], [5.161, 2.52, 23.517], [5.163, 6.024, 23.516], [7.966, 9.521, 23.576], [2.395, 4.274, 21.754], [3.84, 5.725, 19.25], [10.386, 4.26, 19.412], [10.367, 4.27, 21.555], [4.981, 1.012, 19.363], [1.54, 4.225, 17.965], [4.369, 1.037, 14.885], [6.583, 1.121, 18.075], [4.83, 9.296, 14.17], [3.203, 0.246, 18.568], [0.868, 1.01, 17.928], [6.362, 10.084, 16.131], [7.69, 6.527, 14.798], [0.258, 8.708, 14.309], [8.685, 9.41, 12.522], [2.602, 9.333, 13.597], [1.903, 9.474, 17.968], [8.812, 9.704, 19.607], [8.046, 3.318, 14.42], [5.671, 7.144, 17.637], [8.303, 7.858, 18.032], [1.309, 4.085, 14.34], [0.585, 10.164, 12.322], [0.042, 1.124, 16.013], [5.628, 1.318, 16.237], [9.481, 0.67, 12.267], [5.861, 6.188, 11.482], [3.699, 2.71, 19.62]]}, "notes_on_the_results": {"known_limit": "Where our DFT code holds a lanthanide's 4f shell in the core, it uses pslibrary's PAW files with an added f projector. That projector was set by agreement with VASP, so a repeat in VASP isn't wholly independent. "}, "run_times": ["melt and quench of 2 cells with the learned potential PET-MAD, 64 runs (167 atoms): 2,032 to 8,424 s each on 4 vCPUs (AMD EPYC, Intel Xeon).", "r²SCAN relaxation in our DFT code, 128 runs (167 atoms): 123 to 1,285 s each on 16 vCPUs (AMD EPYC, Intel Xeon).", "HSE06 single point in our DFT code, 4 runs (167 atoms): 502 to 1,219 s each on 16 vCPUs (AMD EPYC, Intel Xeon)."]}